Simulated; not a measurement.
{"formula": "Cs3Rb2CuSb2", "space_group": "R-3m", "property": "orbital make-up of the electronic states", "method": {"name": "r²SCAN+rVV10, with Löwdin's projections of the states", "program": "our DFT code", "known_error": "In our tests on 61 crystals, our DFT code and VASP agreed within 0.05 eV on a centre and 1 point on a share nine times in ten, but another choice of orbitals often changes a share by 10 to 60% of itself, and typically moves a centre by 0.1 eV, or by 0.3 for an early metal's d and 0.7 for a metal's p."}, "notes": ["Our DFT code projects the states on free atoms' orbitals, made orthogonal by Löwdin's method, and our own script averages over energy, so counts and shares are approximate.", "A shell's centre is the mean energy of the middle 80% of its filled states, over all its element's atoms, and its marks are the means around their 10% and 90% points. Its count includes its share of the bonds, so a formally empty shell has one too.", "The shares of the highest filled and the lowest empty state are means over any states that are degenerate with them. Those within 0.3 eV can differ, since a flatter band nearby can outweigh that state.", "The empty d shell of Cs isn't projected on, so the other atoms' shares take in part of that weight.", "These states are calculated without spin–orbit coupling, which would split Cs 5p, Rb 4p and Sb 5p.", "The remaining notes are on the crystal's structure and ground state.", "Without spin–orbit coupling, a narrow gap in r²SCAN+rVV10 of a compound of Sb, Te, Hg or Tl can be too wide as well as too narrow."], "caution": "Some of these results are doubtful; see the notes after them.", "structure": {"cell": {"a": 6.281, "c": 29.402}, "sites": [["Cs", "3a", 0, 0, 0], ["Cs", "6c", 0, 0, 0.284], ["Rb", "6c", 0, 0, 0.1402], ["Cu", "3b", 0, 0, 0.5], ["Sb", "6c", 0, 0, 0.4161]], "relaxed_in": "r²SCAN+rVV10", "starting_structure": "a calculated one from the Open Quantum Materials Database"}, "values": {"filled_shells": {"Cs 5p": {"electrons_per_atom": 6.0, "centre_eV": -10.1, "lower_mark_eV": -10.9, "upper_mark_eV": -9.6}, "Rb 4p": {"electrons_per_atom": 6.0, "centre_eV": -12.72, "lower_mark_eV": -12.9, "upper_mark_eV": -12.5}, "Cu 3d": {"electrons_per_atom": 9.8, "centre_eV": -1.99, "lower_mark_eV": -2.4, "upper_mark_eV": -1.4}, "Sb 5s": {"electrons_per_atom": 1.8, "centre_eV": -7.93, "lower_mark_eV": -8.8, "upper_mark_eV": -6.8}, "Sb 5p": {"electrons_per_atom": 4.7, "centre_eV": -1.01, "lower_mark_eV": -2.6, "upper_mark_eV": -0.3}}, "shares_within_0.3_eV_of_the_valence_band_top_percent": {"Sb 5p": 74, "Cu 3d": 14, "the rest": 12}, "shares_within_0.3_eV_of_the_conduction_band_bottom_percent": {"Sb 5s": 17, "Sb 5p": 7, "Cu 3d": 4, "the rest": 72}, "shares_of_the_highest_filled_state_percent": {"Sb 5p": 81, "Cu 3d": 12, "the rest": 7}, "shares_of_the_lowest_empty_state_percent": {"Sb 5s": 23, "Cu 3d": 6, "Sb 5p": 2, "the rest": 69}}, "ground_state": {"method": "r²SCAN+rVV10", "program": "our DFT code", "energy_above_hull_meV_per_atom": 38, "magnetic_order": "none"}, "notes_on_the_results": {"notes": ["Energies are from the valence-band top, and states are counted down to −12 eV, or −17 for Cs 5p, Rb 4p, Sb 5s and Sb 5p. A shell may have gaps between its marks, so its centre is a mean and needn't be a level. Weight in a distant band can pull a mark far out, and the centre too.", "The highest energy at which Cs 5p holds most of the states is −9.58 eV, and the next band begins 1.20 eV above that. The highest energy at which Rb 4p holds most of the states is −12.48 eV, and the next band begins 1.45 eV above that.", "The rest of the states lies in shells that aren't named, such as most elements' outer s, or in no orbital, as between the atoms. At the conduction-band bottom it is so large that the named shells are a poor description. Most metals' empty p shells aren't projected on, so their neighbours' counts and shares take in part of that weight.", "The remaining notes are on the crystal's structure and ground state.", "The crystal lies 38 meV per atom above another structure of this formula, one from OQMD in space group R-3m too but with its atoms arranged differently."]}, "run_times": {"this_property": ["Our DFT code, r²SCAN+rVV10 single point with density of states (8 atoms, 5×5×5 k-mesh, 11×11×11 k-mesh for the density of states): 39 s on 16 vCPUs (Intel Xeon)."]}}